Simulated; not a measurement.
{"material": "amorphous La₃₄Al₇Te₅₉ oxide", "family": "optical oxide films and glasses", "design": {"base": "Te", "second": "La", "second_percent": 34, "third": "Al", "third_percent": 7, "fourth": null, "fourth_percent": 0}, "nominal_atomic_percent": {"Al": 2.5, "La": 12.16, "O": 64.22, "Te": 21.11}, "method": "One cell of this glass, which learned potentials quenched from the melt and DFT then relaxed. One cell's values scatter about the glass's. Springs kept the hot anions from pairing. So fast a quench leaves more disorder than a real glass has, and the composition may really crystallise or unmix. VASP then calculated the cells in r²SCAN+rVV10 at one k-point, without spin. A cell counts as relaxed if no force is over 0.15 eV/Å. A learned potential proposes how the ions follow a strain or a field, and directions in which it slides are pinned. That can leave one cell's modulus a fifth too high. The moduli are Voigt's averages, an upper bound. Neighbours are counted within 1.32 times the cation's usual distance to its three nearest anions, and their means are over the cations. The mean bond length averages each kind of bond's median. The formation energy is from the elements' crystals and molecules, whose runs had their own cutoff and k-meshes, with no correction. The electrons' responses are plain r²SCAN's. The spectrum is of independent electrons on a finer mesh, with the empty bands raised by HSE06's shift. Tauc's line is fitted where α is 30,000 to 200,000 per cm, and no gap is given where it ends well below the cells' lowest transitions. The index is at 633 nm, from ε∞ in a finite field, with that spectrum's dispersion.", "check_against_measurements": {"summary": "Against measurements on dense films and bulk glasses of oxides and oxynitrides, this method's mean error, and its root-mean-square error in a change, were: density 1% low and 5% (45 cases); Young's modulus 18% low and 21% (29 cases); index 1% high and 3% (34 cases); dielectric constant κ 3% low and 37% (76 cases); Tauc gap 13% low and 23% (31 cases, and 1 with no value). Over amorphous materials of all sorts, they were 1% high and 2% for 50 bond lengths, and 1% high and 13% for 53 coordination numbers. No formation energy or thermal conductivity was compared.", "properties": {"density": {"bar": "met", "least_change_taken_as_resolved": "12%"}, "Young's modulus": {"bar": "missed, with an error in a change of 21% (23% among films), against a bar of 11% and 64% for predicting no change", "least_change_taken_as_resolved": "26%"}, "refractive index": {"bar": "missed, with an error in a change of 4.1% among films, against a bar of 3.5% and 19% for predicting no change", "least_change_taken_as_resolved": "7%"}, "dielectric constant κ": {"bar": "missed, with an error in a change of 37% (45% among films), against a bar of 15% and 90% for predicting no change", "least_change_taken_as_resolved": "57%"}, "Tauc gap": {"bar": "missed, with an error in a change of 23%, against a bar of 9% and 39% for predicting no change", "least_change_taken_as_resolved": "26%"}, "mean bond length": {"bar": "missed, with an error in a change of 2.7% among films, against a bar of 2% and 22% for predicting no change", "least_change_taken_as_resolved": "4%"}, "mean coordination number": {"bar": "missed, with an error in a change of 13% (15% among films), against a bar of 10% and 69% for predicting no change", "least_change_taken_as_resolved": "17%"}}}, "known_limit": "In the comparison with measurements, five of nine films with much La or Zr had a calculated κ of 1.6 to 1.8 times the measured one, though two of LaLuO₃ had a third too little. So a rise in κ that comes from adding either may not be real.", "atoms_in_the_cell": {"Al": 2, "La": 12, "O": 65, "Te": 22}, "density_g_per_cm3": 5.567, "youngs_modulus_gpa": 46.165, "mean_coordination": 5.028, "mean_bond_length_angstrom": 2.225, "formation_energy_ev_per_atom": -2.096, "static_dielectric_constant": 17.515, "refractive_index": 2.05, "tauc_gap_ev": 3.85, "bulk_modulus_gpa": 39.689, "shear_modulus_gpa": 17.673, "electronic_dielectric_constant": 4.004, "hse06_gap_between_levels_at_gamma_ev": 3.572, "failures": [], "structure_from_the_learned_potential": {"cubic_cell_side_angstrom": 11.794, "positions_angstrom": {"Al": [[0.213, 6.208, 0.993], [5.582, 7.584, 3.373]], "La": [[0.004, 8.134, 6.488], [8.385, 10.562, 4.473], [5.496, 5.541, 9.174], [5.739, 4.659, 1.523], [8.78, 6.835, 3.458], [3.387, 7.736, 0.254], [11.231, 1.871, 4.762], [2.363, 6.699, 3.77], [10.497, 11.328, 8.201], [3.553, 2.097, 4.19], [10.777, 3.234, 10.088], [5.482, 11.179, 1.211]], "O": [[10.93, 4.942, 0.322], [3.354, 5.754, 10.373], [0.061, 10.458, 6.138], [7.768, 6.037, 9.756], [9.859, 7.588, 10.838], [3.497, 0.414, 2.488], [8.999, 2.767, 5.706], [1.255, 4.032, 9.956], [6.647, 10.208, 6.438], [8.224, 0.184, 8.931], [9.769, 9.164, 3.299], [11.508, 4.033, 5.734], [0.067, 1.105, 10.022], [2.974, 1.961, 6.641], [10.02, 0.591, 3.074], [4.795, 2.828, 8.881], [6.565, 5.786, 6.828], [1.144, 2.566, 3.14], [6.916, 0.261, 3.023], [0.97, 6.632, 11.203], [5.645, 2.884, 3.377], [1.139, 10.82, 8.723], [1.343, 7.657, 1.681], [0.414, 8.135, 4.097], [10.119, 6.693, 5.657], [1.464, 6.29, 6.018], [6.474, 6.0, 3.785], [9.093, 0.303, 6.199], [2.494, 8.69, 10.071], [3.846, 5.206, 7.136], [10.417, 10.421, 10.456], [3.275, 9.934, 1.307], [4.28, 6.894, 2.343], [7.485, 2.68, 1.576], [5.562, 9.438, 3.719], [0.422, 11.688, 1.214], [6.872, 8.029, 2.068], [7.413, 10.973, 11.511], [10.693, 7.154, 1.827], [7.666, 8.292, 4.979], [5.669, 6.499, 11.649], [1.555, 0.476, 4.609], [10.579, 5.436, 9.018], [2.362, 8.599, 7.183], [2.946, 1.02, 9.419], [3.449, 3.496, 1.898], [0.285, 1.123, 6.896], [9.32, 9.422, 6.776], [9.816, 2.076, 8.215], [5.401, 3.815, 11.157], [7.674, 9.234, 9.184], [9.334, 4.664, 4.132], [4.609, 11.772, 5.193], [10.815, 2.229, 0.798], [2.724, 4.347, 4.766], [5.025, 1.001, 11.362], [5.565, 2.5, 6.173], [8.789, 3.614, 11.211], [11.411, 8.39, 8.829], [2.946, 9.669, 4.173], [4.77, 7.734, 8.665], [1.255, 5.154, 2.027], [4.603, 7.145, 4.994], [5.468, 9.095, 11.748], [8.034, 5.594, 1.323]], "Te": [[10.429, 0.431, 1.175], [5.383, 5.398, 5.454], [9.319, 6.82, 9.1], [8.293, 1.749, 7.171], [9.312, 4.119, 1.125], [2.104, 4.598, 6.536], [7.613, 8.593, 6.91], [1.635, 5.813, 9.624], [7.355, 2.092, 3.351], [1.561, 11.606, 6.428], [4.6, 9.91, 5.307], [11.36, 8.847, 10.646], [9.78, 4.802, 5.974], [6.903, 10.871, 9.714], [1.568, 0.026, 10.259], [3.51, 9.128, 8.542], [6.935, 7.876, 0.153], [2.258, 10.794, 2.674], [4.086, 2.491, 10.728], [4.628, 1.485, 7.403], [1.603, 3.339, 1.515], [11.509, 8.779, 2.477]]}}, "structure_relaxed_by_dft": {"cubic_cell_side_angstrom": 11.842, "positions_angstrom": {"Al": [[0.217, 6.242, 1.06], [5.609, 7.643, 3.373]], "La": [[0.018, 8.164, 6.536], [8.356, 10.589, 4.477], [5.46, 5.589, 9.211], [5.773, 4.68, 1.514], [8.825, 6.877, 3.481], [3.343, 7.801, 0.258], [11.299, 1.946, 4.774], [2.395, 6.786, 3.792], [10.534, 11.388, 8.165], [3.592, 2.108, 4.219], [10.792, 3.144, 10.124], [5.454, 11.282, 1.19]], "O": [[10.991, 4.915, 0.497], [3.302, 5.759, 10.438], [0.083, 10.476, 6.106], [7.743, 6.038, 9.791], [9.863, 7.555, 10.851], [3.477, 0.428, 2.502], [8.996, 2.782, 5.71], [1.202, 3.994, 10.142], [6.737, 10.251, 6.496], [8.284, 0.156, 8.961], [9.821, 9.206, 3.353], [11.512, 4.064, 5.808], [0.054, 1.025, 9.991], [2.978, 1.993, 6.656], [10.235, 0.601, 3.023], [4.719, 2.861, 8.935], [6.58, 5.886, 6.859], [1.133, 2.691, 3.186], [6.96, 0.277, 2.991], [0.931, 6.621, 11.282], [5.703, 2.888, 3.441], [1.169, 10.862, 8.617], [1.328, 7.728, 1.702], [0.41, 8.173, 4.122], [10.181, 6.708, 5.722], [1.482, 6.321, 6.029], [6.501, 6.058, 3.813], [9.084, 0.304, 6.161], [2.48, 8.807, 10.13], [3.87, 5.274, 7.169], [10.512, 10.342, 10.321], [3.214, 10.046, 1.254], [4.288, 6.98, 2.348], [7.406, 2.687, 1.516], [5.642, 9.493, 3.736], [0.789, 0.178, 1.295], [6.919, 8.015, 2.068], [7.39, 11.024, 11.545], [10.745, 7.214, 1.868], [7.754, 8.334, 5.043], [5.686, 6.545, 11.706], [1.557, 0.494, 4.577], [10.542, 5.341, 9.119], [2.371, 8.564, 7.244], [2.915, 1.022, 9.46], [3.488, 3.521, 1.943], [0.286, 1.095, 6.854], [9.407, 9.448, 6.885], [9.849, 2.065, 8.175], [5.353, 3.846, 11.21], [7.641, 9.277, 9.251], [9.385, 4.717, 4.162], [4.641, 11.825, 5.19], [10.837, 2.114, 0.664], [2.778, 4.386, 4.802], [4.989, 1.041, 11.398], [5.567, 2.544, 6.267], [8.873, 3.676, 11.275], [11.57, 8.174, 8.912], [3.023, 9.709, 4.152], [4.727, 7.77, 8.791], [1.358, 5.232, 2.041], [4.636, 7.196, 5.005], [5.444, 9.143, 0.039], [8.122, 5.534, 1.411]], "Te": [[10.748, 0.347, 1.2], [5.436, 5.469, 5.471], [9.322, 6.749, 9.144], [8.319, 1.75, 7.146], [9.358, 4.067, 1.166], [2.159, 4.66, 6.56], [7.684, 8.652, 6.97], [1.572, 5.75, 9.723], [7.399, 2.105, 3.288], [1.561, 11.636, 6.38], [4.609, 9.967, 5.283], [11.394, 8.764, 10.663], [9.795, 4.834, 6.003], [6.934, 10.944, 9.735], [1.56, 11.795, 10.201], [3.493, 9.165, 8.579], [6.912, 7.95, 0.155], [2.215, 10.886, 2.64], [4.051, 2.526, 10.778], [4.604, 1.519, 7.458], [1.647, 3.409, 1.56], [11.55, 8.834, 2.523]]}}, "run_times": ["melt and quench on the learned potential PET-MAD-S 1.6 (with VASP's single points, to correct its pressure), 6 runs (98 to 103 atoms): 3,848 to 8,140 s each on 4 vCPUs (AMD EPYC, Intel Xeon).", "r²SCAN+rVV10 relaxation in VASP, 6 runs (98 to 103 atoms): 881 to 2,777 s each on 16 vCPUs (AMD EPYC).", "r²SCAN response to a field in VASP, 4 runs (98 to 103 atoms): 1,598 to 5,006 s each on 16 vCPUs (AMD EPYC, Intel Xeon).", "r²SCAN+rVV10 force constants in VASP, 4 runs (98 to 103 atoms): 1,165 to 1,629 s each on 16 vCPUs (AMD EPYC).", "r²SCAN+rVV10 elastic constants in VASP, 6 runs (98 to 103 atoms): 1,545 to 3,472 s each on 16 vCPUs (AMD EPYC).", "HSE06 levels in VASP, 4 runs (98 to 103 atoms): 267 to 564 s each on 16 vCPUs (AMD EPYC).", "r²SCAN optical spectrum in VASP, 4 runs (98 to 103 atoms): 639 to 1,551 s each on 16 vCPUs (AMD EPYC, Intel Xeon)."]}